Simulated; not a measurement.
{"material": "amorphous SiO₂/largely crystalline HfO₂ with an oxide layer of 50% P and 50% V, at 10.9×10¹⁴ cations/cm²", "family": "thinner and thicker dipole layers between amorphous silica and largely crystalline hafnia", "design": {"dopant": "P", "codopant": "V", "share": 50, "cations": 12}, "added_cations_1e14_per_cm2": {"P": 5.44, "V": 5.44}, "method": "Learned potentials made this structure. NEP89 quenched the two films, and PET-MAD relaxed them, and then, with every mass set to 25 u, melted the middle of the stack at 5000 K, held it at 3200 K for 4.5 ps, cooled it to 1400 K in 9 ps and then to 100 K, and relaxed it. r²SCAN at 500 eV (PAW, Γ point, dipole correction) then relaxed it for up to 12 steps, towards 0.12 eV/Å. Atoms tagged 0 stayed where the potentials put them, and those tagged 2 moved as one body. The undoped stacks' and crystalline oxides' values were calculated beforehand in the DFT code, with the same PAW files. A threshold shift is the vacuum step of a blank, which is the same stack with a layer of HfO₂, less this stack's. In trials with P alone, at eight cations a cell, no chain of bonds joined the silica to the hafnia in 3 of 16 cells. The shift of such a cell is that of two separate faces with the oxide between them, and not of a bonded gate stack. The blank's layer has as many cations as this one. What HSE06 adds to the blank is taken from a blank with eight. No cell was tested for whether bonds still join the silica to the hafnia.", "check_against_measurements": "At this dose the method failed its check. With La, Al and Y, mean shifts from the blank were 0.37 V off, where predicting no shift gives 0.29, though the three came out in the measured order. From the stack with no layer, which wasn't the check's zero, they were 0.20 V off. The measured values were interpolated or scaled from other doses, and the other elements and quantities are unchecked at this one. No measured shift was compared for P. No measured shift was compared for V.", "limits": "There is no silicon channel, gate metal or fixed charge, and the layer was put at the interface by hand. The potentials have no explicit long-range electrostatics. PET-MAD's energies favour large dipoles more than r²SCAN's do, so it probably exaggerates differences between layers. The slab's free faces can set its gap. The melt's height is fixed by an assumed volume for each oxide, which the added thickness mostly repeats.", "note": "This is one small glass. Its step scatters from glass to glass by 0.6 to 1.2 V, depending on the layer, so only the mean of many is a prediction. A state's shares are as the DFT code divides it among the atoms, and another division would give other shares.", "zero_of_the_shifts": "The blank only adds HfO₂ to HfO₂, which should shift nothing, yet its vacuum step lies 0.41 ± 0.05 V from that of the stack with no layer, for an unknown cause. So the zero of these shifts is unsure by about that much, and those from the blank were mostly more negative than the measured ones.", "r2SCAN": {"vacuum_step_hafnia_less_silica_eV": -1.672, "slab_gap_eV": 1.489, "highest_filled_state_shares": {"O": 0.95, "Si": 0.0, "Hf": 0.0, "P": 0.04, "V": 0.0}, "lowest_empty_state_shares": {"O": 0.28, "Si": 0.0, "Hf": 0.02, "P": 0.01, "V": 0.69}, "threshold_shift_V": 0.588, "largest_force_left_eV_per_angstrom": 0.093, "dopants": {"P": {"effective_coordination_number": 3.91, "oxygen_bond_angstrom": 1.533, "share_of_its_oxygens_on_Si": 0.04, "share_of_its_oxygens_on_Hf": 0.61}, "V": {"effective_coordination_number": 4.12, "oxygen_bond_angstrom": 1.744, "share_of_its_oxygens_on_Si": 0.04, "share_of_its_oxygens_on_Hf": 0.64}}, "Si_O_Si_bridges": 47, "oxygens_on_one_Si": 2, "O_O_bonds": 0}, "structure_from_the_learned_potentials": {"cell_angstrom": [10.5, 10.5, 32.0], "elements": "O O O Si O O Si O O Si Si Si O O Si Si O Si O Si O Si Si Si O O Si O Si O O O Si Si O O Si O O Si O O Si O O O O O O O O O O Si O Si Si O O Si O O O O O O O O Si O O O O O O O Hf Hf Hf Hf Hf Hf O Hf O Hf O O O O Hf O Hf O O O Hf O O Hf O O O O O O Hf Hf O O O O Hf Hf O O O O O O O O O O Hf O O O O O Hf Hf Hf Hf O Hf O Hf O O O O O Hf O P O O O O O V O O V O O O O O O O O P O P V P O O O O V O O P V V O O O O O O O P", "tags": "100100001000001110111101111100100010100001000010111100110001100001110101211222212111111212221122221122111111212121212111212221212211222212121221111111111111111111111111111111111111111111", "positions_angstrom": [[0.999, 10.371, 12.828], [1.394, 6.51, 7.504], [8.62, 4.161, 5.247], [0.28, 6.583, 11.106], [8.257, 10.079, 8.786], [5.277, 7.773, 5.718], [3.845, 8.242, 6.286], [9.301, 0.424, 6.685], [5.252, 8.183, 10.291], [4.896, 7.31, 8.997], [1.675, 0.043, 8.872], [8.517, 4.153, 8.374], [9.757, 8.275, 7.418], [2.667, 0.768, 7.835], [8.269, 10.156, 10.438], [6.919, 2.451, 11.179], [5.548, 2.306, 12.045], [6.628, 7.547, 6.572], [4.08, 6.014, 9.663], [2.384, 0.104, 12.011], [4.02, 2.07, 9.943], [6.339, 7.859, 11.485], [4.367, 3.67, 6.289], [3.911, 7.981, 13.012], [9.758, 9.907, 11.021], [9.548, 5.733, 11.735], [8.092, 5.23, 11.233], [0.489, 7.852, 12.126], [2.022, 5.938, 6.121], [6.277, 7.185, 8.139], [7.463, 8.961, 11.181], [3.202, 4.806, 6.155], [3.911, 0.792, 6.824], [8.727, 9.536, 7.336], [6.48, 2.734, 9.623], [3.847, 7.892, 7.89], [10.332, 9.32, 12.424], [3.892, 2.138, 5.866], [4.679, 3.568, 7.879], [0.535, 7.675, 8.224], [0.061, 2.708, 6.415], [7.707, 3.741, 11.783], [7.195, 4.681, 5.917], [7.486, 8.92, 6.504], [1.434, 8.998, 8.468], [0.747, 5.16, 5.404], [9.239, 9.299, 13.649], [3.81, 9.864, 6.044], [10.436, 7.149, 9.631], [7.754, 1.069, 11.062], [5.514, 8.088, 12.862], [3.014, 1.575, 12.31], [7.202, 4.192, 7.455], [10.064, 4.243, 6.066], [6.911, 6.339, 11.382], [3.224, 5.603, 11.01], [5.148, 2.332, 8.807], [7.341, 6.294, 5.856], [0.371, 0.977, 8.671], [4.031, 2.544, 11.497], [2.154, 0.011, 10.409], [2.702, 7.331, 5.532], [9.688, 4.899, 7.517], [8.979, 2.593, 8.491], [5.714, 4.137, 5.439], [1.6, 5.656, 10.883], [3.632, 4.118, 11.527], [8.279, 5.021, 9.656], [9.943, 1.676, 7.539], [3.494, 6.69, 12.161], [5.21, 1.019, 7.82], [3.338, 9.4, 12.518], [10.083, 0.916, 26.753], [8.73, 8.307, 15.988], [4.747, 0.786, 21.634], [1.334, 3.309, 24.738], [3.086, 4.727, 25.219], [1.334, 2.064, 26.325], [8.339, 7.309, 26.329], [8.045, 2.797, 18.824], [6.586, 4.728, 25.218], [8.324, 3.633, 22.472], [5.306, 9.199, 20.35], [8.41, 0.438, 22.419], [9.04, 0.07, 20.576], [5.04, 0.674, 19.633], [10.078, 2.78, 18.397], [8.345, 8.558, 24.746], [10.118, 4.776, 23.028], [1.335, 5.837, 24.938], [10.086, 9.973, 25.232], [1.337, 8.558, 24.745], [1.217, 1.766, 22.463], [5.179, 7.274, 22.564], [10.09, 8.605, 26.708], [3.085, 8.607, 26.701], [8.335, 2.062, 26.323], [3.083, 3.359, 26.694], [6.705, 9.91, 23.053], [4.747, 8.368, 18.459], [10.084, 3.358, 26.699], [4.834, 0.588, 24.935], [10.087, 9.97, 23.154], [9.994, 8.8, 18.09], [3.52, 10.032, 18.559], [3.05, 9.556, 23.083], [4.935, 9.314, 22.361], [0.377, 4.093, 19.714], [4.837, 5.841, 24.93], [2.02, 1.502, 16.109], [6.583, 3.358, 26.689], [2.306, 6.974, 22.169], [3.083, 9.975, 25.228], [0.211, 9.993, 19.649], [3.09, 6.164, 26.747], [7.013, 2.065, 22.494], [8.337, 0.585, 24.939], [1.286, 0.083, 21.369], [5.286, 8.457, 16.414], [3.035, 2.022, 23.152], [3.085, 0.918, 26.75], [1.099, 0.54, 18.212], [1.333, 0.586, 24.94], [4.832, 3.315, 24.735], [6.584, 9.976, 25.227], [9.021, 2.088, 15.269], [6.587, 6.165, 26.746], [5.508, 5.513, 20.699], [8.341, 3.309, 24.737], [8.338, 5.838, 24.935], [0.054, 1.727, 16.675], [4.819, 2.56, 22.677], [4.833, 2.064, 26.319], [4.838, 7.311, 26.325], [10.086, 6.163, 26.751], [10.086, 4.724, 25.223], [3.33, 7.612, 14.525], [1.337, 7.31, 26.33], [1.375, 2.784, 20.823], [6.588, 8.607, 26.699], [6.621, 1.781, 19.651], [4.836, 8.563, 24.743], [6.582, 0.918, 26.748], [1.195, 8.798, 22.573], [6.381, 4.504, 23.054], [5.927, 5.409, 19.21], [0.337, 5.41, 17.98], [9.031, 3.511, 20.572], [10.33, 10.212, 16.01], [6.598, 1.271, 15.676], [8.449, 1.168, 17.437], [2.081, 6.78, 20.535], [0.057, 5.859, 20.807], [7.445, 3.291, 16.899], [2.368, 7.428, 15.966], [8.278, 5.774, 21.887], [3.766, 4.759, 22.845], [6.062, 10.106, 18.013], [0.565, 7.748, 16.044], [9.671, 2.054, 22.746], [2.134, 3.815, 17.916], [4.266, 3.265, 20.782], [3.464, 7.4, 19.867], [7.82, 1.964, 16.199], [7.207, 4.663, 19.101], [9.75, 6.039, 22.13], [2.693, 0.242, 17.005], [10.079, 8.84, 16.569], [4.734, 4.636, 18.54], [2.323, 9.37, 16.178], [10.149, 7.337, 22.766], [6.024, 6.78, 18.61], [3.498, 3.598, 19.316], [3.188, 7.384, 17.383], [7.85, 7.208, 13.882], [8.125, 8.511, 14.479], [5.842, 10.042, 16.25], [5.141, 5.633, 22.423], [4.354, 0.36, 16.159], [0.489, 3.693, 16.057], [2.01, 5.618, 16.029], [7.006, 9.504, 14.791], [0.978, 8.272, 20.457], [3.752, 2.056, 18.66], [2.31, 5.054, 20.05], [1.208, 4.664, 16.961]]}, "structure_after_r2SCAN": {"cell_angstrom": [10.5, 10.5, 32.0], "elements": "O O O Si O O Si O O Si Si Si O O Si Si O Si O Si O Si Si Si O O Si O Si O O O Si Si O O Si O O Si O O Si O O O O O O O O O O Si O Si Si O O Si O O O O O O O O Si O O O O O O O Hf Hf Hf Hf Hf Hf O Hf O Hf O O O O Hf O Hf O O O Hf O O Hf O O O O O O Hf Hf O O O O Hf Hf O O O O O O O O O O Hf O O O O O Hf Hf Hf Hf O Hf O Hf O O O O O Hf O P O O O O O V O O V O O O O O O O O P O P V P O O O O V O O P V V O O O O O O O P", "tags": "100100001000001110111101111100100010100001000010111100110001100001110101211222212111111212221122221122111111212121212111212221212211222212121221111111111111111111111111111111111111111111", "positions_angstrom": [[1.249, 10.348, 12.772], [1.394, 6.51, 7.504], [8.62, 4.161, 5.247], [0.358, 6.58, 11.101], [8.257, 10.079, 8.786], [5.277, 7.773, 5.718], [3.845, 8.242, 6.286], [9.301, 0.424, 6.685], [5.386, 8.157, 10.283], [4.896, 7.31, 8.997], [1.675, 0.043, 8.872], [8.517, 4.153, 8.374], [9.757, 8.275, 7.418], [2.667, 0.768, 7.835], [8.387, 10.145, 10.416], [6.987, 2.412, 11.147], [5.629, 2.335, 12.036], [6.628, 7.547, 6.572], [4.117, 6.043, 9.706], [2.581, 0.184, 11.932], [4.034, 2.179, 9.967], [6.528, 7.83, 11.423], [4.367, 3.67, 6.289], [4.189, 8.16, 12.91], [9.918, 10.0, 10.94], [9.657, 5.689, 11.732], [8.202, 5.181, 11.239], [0.588, 7.88, 12.058], [2.022, 5.938, 6.121], [6.277, 7.185, 8.139], [7.717, 8.851, 11.117], [3.202, 4.806, 6.155], [3.911, 0.792, 6.824], [8.727, 9.536, 7.336], [6.514, 2.686, 9.602], [3.847, 7.892, 7.89], [10.547, 9.386, 12.304], [3.892, 2.138, 5.866], [4.679, 3.568, 7.879], [0.535, 7.675, 8.224], [0.061, 2.708, 6.415], [7.839, 3.671, 11.738], [7.195, 4.681, 5.917], [7.486, 8.92, 6.504], [1.434, 8.998, 8.468], [0.747, 5.16, 5.404], [9.522, 9.462, 13.557], [3.81, 9.864, 6.044], [10.468, 7.112, 9.627], [7.781, 1.004, 11.069], [5.791, 8.153, 12.819], [3.09, 1.674, 12.308], [7.202, 4.192, 7.455], [10.064, 4.243, 6.066], [7.039, 6.292, 11.47], [3.325, 5.688, 11.1], [5.148, 2.332, 8.807], [7.341, 6.294, 5.856], [0.371, 0.977, 8.671], [4.117, 2.644, 11.52], [2.25, 0.06, 10.363], [2.702, 7.331, 5.532], [9.688, 4.899, 7.517], [8.979, 2.593, 8.491], [5.714, 4.137, 5.439], [1.713, 5.708, 10.945], [3.766, 4.22, 11.628], [8.301, 5.034, 9.651], [9.943, 1.676, 7.539], [3.631, 6.823, 12.214], [5.21, 1.019, 7.82], [3.672, 9.557, 12.313], [10.996, 1.742, 26.525], [9.141, 8.94, 15.999], [5.632, 1.541, 21.418], [2.246, 4.135, 24.509], [3.999, 5.552, 24.99], [2.246, 2.889, 26.096], [9.252, 8.134, 26.1], [8.763, 3.475, 18.577], [7.498, 5.553, 24.989], [9.191, 4.435, 22.254], [6.02, 9.913, 20.138], [9.29, 1.243, 22.236], [9.868, 0.822, 20.404], [5.783, 1.349, 19.388], [10.799, 3.381, 18.216], [9.258, 9.383, 24.517], [10.985, 5.61, 22.81], [2.248, 6.662, 24.709], [10.999, 10.798, 25.003], [2.25, 9.384, 24.516], [2.071, 2.436, 22.197], [6.069, 8.044, 22.307], [11.002, 9.43, 26.479], [3.998, 9.432, 26.473], [9.248, 2.887, 26.095], [3.996, 4.185, 26.465], [7.603, 10.703, 22.833], [5.359, 9.006, 18.302], [10.997, 4.183, 26.47], [5.747, 1.414, 24.706], [11.061, 10.851, 22.925], [10.57, 9.464, 17.978], [4.174, 10.706, 18.335], [3.936, 10.336, 22.847], [5.824, 10.093, 22.148], [1.112, 4.761, 19.493], [5.75, 6.666, 24.702], [2.642, 2.1, 15.852], [7.495, 4.184, 26.46], [3.075, 7.662, 22.033], [3.996, 10.8, 24.999], [0.967, 10.647, 19.437], [4.003, 6.99, 26.518], [7.898, 2.861, 22.284], [9.25, 1.41, 24.71], [2.168, 0.777, 21.062], [5.718, 9.025, 16.275], [3.88, 2.803, 22.893], [3.997, 1.744, 26.521], [1.764, 1.166, 17.967], [2.245, 1.412, 24.712], [5.745, 4.14, 24.506], [7.497, 10.801, 24.998], [9.671, 2.661, 15.069], [7.499, 6.99, 26.517], [6.418, 6.19, 20.459], [9.253, 4.135, 24.508], [9.25, 6.663, 24.706], [0.708, 2.328, 16.46], [5.679, 3.306, 22.471], [5.746, 2.89, 26.09], [5.751, 8.136, 26.096], [10.998, 6.988, 26.522], [10.999, 5.55, 24.994], [3.748, 8.084, 14.49], [2.249, 8.135, 26.101], [2.234, 3.473, 20.549], [7.5, 9.432, 26.47], [7.367, 2.446, 19.418], [5.749, 9.388, 24.514], [7.495, 1.743, 26.519], [2.096, 9.558, 22.338], [7.268, 5.307, 22.836], [6.679, 6.097, 18.927], [0.955, 5.995, 17.785], [9.767, 4.264, 20.325], [10.861, 10.776, 15.821], [7.348, 1.674, 15.456], [9.146, 1.786, 17.27], [2.868, 7.45, 20.393], [0.88, 6.602, 20.577], [8.017, 3.806, 16.653], [2.823, 8.026, 15.938], [9.119, 6.571, 21.668], [4.657, 5.563, 22.628], [6.696, 10.708, 17.759], [1.021, 8.324, 15.933], [10.569, 2.882, 22.493], [2.79, 4.432, 17.743], [5.056, 4.023, 20.617], [4.322, 7.995, 19.793], [8.478, 2.489, 15.999], [7.955, 5.357, 18.724], [10.589, 6.847, 21.896], [3.331, 0.849, 16.761], [10.559, 9.45, 16.452], [5.437, 5.321, 18.37], [2.855, 9.979, 16.005], [10.966, 8.174, 22.49], [6.724, 7.474, 18.337], [4.205, 4.283, 19.194], [3.61, 8.043, 17.388], [8.183, 7.4, 14.189], [8.471, 8.791, 14.501], [6.385, 10.568, 16.015], [6.032, 6.404, 22.16], [4.957, 0.98, 15.87], [1.127, 4.283, 15.867], [2.611, 6.213, 15.871], [7.351, 9.841, 14.57], [1.855, 8.964, 20.215], [4.467, 2.749, 18.529], [3.064, 5.746, 19.84], [1.846, 5.236, 16.786]]}, "run_times": ["melt and quench of 2 cells with the learned potential PET-MAD, 64 runs (186 atoms): 2,482 to 6,458 s each on 4 vCPUs (AMD EPYC, Intel Xeon).", "r²SCAN relaxation, 127 runs (186 atoms): 178 to 1,046 s each on 16 vCPUs (AMD EPYC, Intel Xeon).", "HSE06 single point, 4 runs (186 atoms): 775 to 1,343 s each on 16 vCPUs (AMD EPYC, Intel Xeon)."]}